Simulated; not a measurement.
{"formula": "ScPt2", "space_group": "C2/m", "property": "plasma frequency and Fermi velocity", "method": {"name": "r²SCAN", "program": "The DFT code and BoltzTraP2 26.3.1", "known_error": "In our tests on 28 metals, its plasma frequencies missed the measured ones by 13% in the median and were mostly too high, most of all in the magnets Fe and FeSn, at 1.7 and 2.6 times the measured."}, "notes": ["BoltzTraP2 interpolated the bands from 580 irreducible k-points. The sums over the Fermi surface are at 300 K, without spin–orbit coupling. The plasma frequency is Drude's, unscreened. All electrons are taken to have one mean free path λ, which isn't calculated. Correlations that make electrons heavier are left out."], "structure": {"cell": {"a": 8.987, "b": 4.08, "c": 5.584, "beta": 105.59}, "sites": [["Sc", "4i", 0.3539, 0, 0.1971], ["Pt", "2a", 0, 0, 0], ["Pt", "2c", 0, 0, 0.5], ["Pt", "4i", 0.3239, 0, 0.6848]], "relaxed_in": "r²SCAN", "starting_structure": "a calculated one from the Alexandria database"}, "values": {"plasma_frequency_eV": 4.09, "rms_fermi_velocity_1e5_m_per_s": 4.9, "resistivity_times_mean_free_path_1e-16_ohm_m2": 15.7, "lowest_plasma_frequency_eV": 3.77, "highest_plasma_frequency_eV": 4.48, "resistivity_times_mean_free_path_along_best_axis_1e-16_ohm_m2": 13.3, "resistivity_times_mean_free_path_along_worst_axis_1e-16_ohm_m2": 17.5}, "ground_state": {"method": "r²SCAN", "program": "dft", "energy_above_hull_meV_per_atom": 38, "magnetic_order": "none"}, "notes_on_the_results": {"notes": ["The plasma frequency is 4.48 eV at 7° from [10−1], 3.98 along b and 3.77 at 20° from [101], with a root mean square of 4.09. On their own k-mesh, these sums have 0.44 states per eV and atom at the Fermi level.", "The resistivity times λ is 13.3 × 10⁻¹⁶ Ω m² at 4° from [10−1], 17.0 along b and 17.5 at 23° from [101], with a harmonic mean of 15.7.", "The remaining notes are on the crystal's structure and ground state.", "The crystal lies 38 meV per atom above another structure of this formula, one from Alexandria in space group I4_1/amd."]}, "run_times": {"this_property": ["r²SCAN single point with band energies (6 atoms, 480 k-points, bands at 218 k-points): 41 s on 4 vCPUs (Intel Xeon).", "r²SCAN single point with band energies, 2 runs (6 atoms, 480 k-points): 14 s (bands at 320 k-points) and 19 s (bands at 580 k-points) on 16 vCPUs (Intel Xeon).", "BoltzTraP2, band interpolation and Boltzmann transport, 2 runs (6 atoms, 3 bands): 4 s (218 irreducible k-points) and 5 s (580 irreducible k-points) on 4 vCPUs (AMD EPYC).", "Together these used 12 vCPU-minutes."]}}